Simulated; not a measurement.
{"material": "amorphous SiO₂/largely crystalline HfO₂ with an oxide layer of 50% In and 50% Sr", "family": "dipole layers between amorphous silica and largely crystalline hafnia", "design": {"dopant": "Sr", "codopant": "In", "share": 50}, "added_cations_1e14_per_cm2": {"In": 3.63, "Sr": 3.63}, "method": "Learned potentials made this structure. NEP89 quenched the two films, and PET-MAD relaxed them, and then, with every mass set to 25 u, melted the middle of the stack at 5000 K, held it at 3200 K for 4.5 ps, cooled it to 1400 K in 9 ps and then to 100 K, and relaxed it. r²SCAN at 500 eV (PAW, Γ point, dipole correction) then relaxed it for up to 12 steps, towards 0.12 eV/Å. Atoms tagged 0 stayed where the potentials put them, and those tagged 2 moved as one body. The undoped stacks' and crystalline oxides' values were calculated beforehand in the DFT code, with the same PAW files. A threshold shift is the vacuum step of a blank, which is the same stack with a layer of HfO₂, less this stack's.", "check_against_measurements": "This method missed its check: for six elements, differences between mean shifts were 0.32 V off, where 0.25 was allowed and predicting no change gives 0.44. That supports a large change's direction, and not its size. The other quantities are unchecked. No measured shift was compared for In. Measured with Sr alone, in other stacks: the most negative of five caps of unknown dose (Kirsch et al., Applied Physics Letters, 2008), whose shifts were 0.25 to 0.6 V in size (Sivasubramani et al., VLSI Symposium 2007).", "limits": "There is no silicon channel, gate metal or fixed charge, and the layer was put at the interface by hand. The potentials have no explicit long-range electrostatics. PET-MAD's energies favour large dipoles more than r²SCAN's do, so it probably exaggerates differences between layers. The slab's free faces can set its gap. The melt's height is fixed by an assumed volume for each oxide, which the added thickness mostly repeats.", "note": "This is one small glass. Its step scatters from glass to glass by 0.6 to 1.2 V, depending on the layer, so only the mean of many is a prediction. A state's shares are as the DFT code divides it among the atoms, and another division would give other shares.", "zero_of_the_shifts": "The blank only adds HfO₂ to HfO₂, which should shift nothing, yet its vacuum step lies 0.26 ± 0.05 V from that of the stack with no layer, for an unknown cause. So the zero of these shifts is unsure by about that much, and those from the blank were mostly more negative than the measured ones.", "threshold_shift_of_all_cells_V": {"mean": -0.814, "standard_error": 0.07, "cells": 127, "mean_from_the_stack_with_no_layer": -0.549}, "r2SCAN": {"vacuum_step_hafnia_less_silica_eV": -0.857, "slab_gap_eV": 3.048, "highest_filled_state_shares": {"Si": 0.0, "O": 0.96, "Hf": 0.04, "Sr": 0.0, "In": 0.0}, "lowest_empty_state_shares": {"Si": 0.03, "O": 0.56, "Hf": 0.06, "Sr": 0.04, "In": 0.31}, "threshold_shift_V": -0.769, "largest_force_left_eV_per_angstrom": 0.075, "dopants": {"In": {"effective_coordination_number": 4.47, "oxygen_bond_angstrom": 2.094, "share_of_its_oxygens_on_Si": 0.67, "share_of_its_oxygens_on_Hf": 0.67}, "Sr": {"effective_coordination_number": 5.05, "oxygen_bond_angstrom": 2.498, "share_of_its_oxygens_on_Si": 0.68, "share_of_its_oxygens_on_Hf": 0.37}}, "Si_O_Si_bridges": 39, "oxygens_on_one_Si": 18, "O_O_bonds": 0}, "structure_from_the_learned_potentials": {"cell_angstrom": [10.5, 10.5, 29.0], "elements": "Si Si O O Si O O Si O Si Si Si O O O O Si Si O O O O Si O O O O O Si O Si O O O O O Si O Si O Si O O O O O O O O O Si O Si Si Si Si O Si O O O O O Si Si O O O O O O Si O O O O O O Hf O O O O O Hf O O Hf O Hf O O Hf O O O Hf Hf O Hf Hf O O Hf O O O O Hf Hf O Hf Hf Hf O O O O Hf O O O O O O O Hf O Hf Hf O O Hf O O O O Hf Hf Hf O Hf O O O Sr In In O O O O O In Sr Sr In O O O O Sr", "tags": "100111101110010111010010101001011010100111000111111010001110000100111010112212212112222221111121121222211212222121211112221111112122212121211122111111111111111111", "positions_angstrom": [[1.875, 3.957, 16.091], [10.06, 7.42, 6.354], [2.42, 7.739, 7.492], [3.311, 8.024, 9.846], [0.487, 3.202, 13.474], [0.66, 3.463, 9.55], [2.309, 8.25, 12.958], [6.4, 3.985, 6.9], [5.2, 9.925, 10.297], [3.786, 4.498, 11.522], [7.64, 2.214, 11.491], [7.18, 6.887, 6.047], [9.618, 8.591, 7.405], [2.091, 1.214, 10.412], [2.889, 2.609, 8.416], [0.69, 9.554, 10.143], [10.094, 3.663, 10.731], [7.494, 4.569, 9.714], [6.654, 5.325, 5.957], [5.569, 7.433, 12.347], [2.307, 5.9, 5.696], [6.117, 7.909, 5.317], [2.447, 8.372, 14.553], [0.992, 3.598, 6.89], [4.29, 4.28, 9.988], [8.722, 7.001, 5.488], [9.499, 7.866, 12.611], [6.251, 1.048, 8.464], [8.091, 9.01, 7.77], [3.829, 7.576, 15.026], [3.432, 8.661, 8.342], [3.348, 2.993, 12.054], [9.682, 3.066, 14.408], [0.709, 1.144, 8.337], [9.058, 4.778, 10.164], [4.889, 4.062, 7.469], [6.253, 6.046, 11.989], [2.571, 5.163, 8.171], [4.986, 8.916, 5.942], [0.222, 4.176, 12.16], [1.546, 0.119, 9.31], [9.594, 0.095, 14.861], [0.806, 8.001, 5.449], [0.138, 6.085, 7.114], [6.625, 2.439, 6.319], [7.332, 2.346, 13.017], [7.365, 0.701, 10.974], [7.638, 8.379, 14.44], [2.719, 5.607, 11.704], [6.737, 5.833, 10.432], [3.852, 0.249, 13.929], [2.778, 10.134, 8.335], [8.494, 7.183, 13.641], [1.266, 2.675, 8.225], [3.678, 4.028, 8.536], [6.469, 0.862, 6.839], [1.296, 8.02, 15.674], [2.439, 1.678, 11.873], [6.934, 3.251, 10.474], [7.447, 4.266, 8.099], [7.717, 10.283, 6.783], [4.834, 8.659, 7.548], [3.55, 8.438, 5.255], [6.535, 0.015, 9.732], [1.484, 5.181, 6.945], [7.299, 7.582, 7.533], [2.746, 9.97, 14.873], [7.725, 9.456, 9.271], [9.276, 2.302, 11.124], [5.354, 0.035, 5.914], [3.246, 0.39, 12.432], [2.321, 7.546, 5.877], [8.36, 6.143, 17.916], [6.611, 2.52, 18.492], [3.774, 4.357, 23.694], [6.219, 7.852, 23.742], [7.511, 9.277, 18.14], [6.538, 6.1, 21.93], [7.655, 0.852, 22.209], [2.945, 6.484, 17.86], [3.818, 6.096, 21.733], [10.408, 1.292, 19.427], [2.558, 7.898, 20.085], [9.072, 9.599, 21.733], [7.656, 4.351, 22.216], [9.026, 7.852, 23.69], [3.772, 0.852, 23.685], [2.407, 7.849, 22.211], [6.214, 0.847, 23.734], [8.839, 1.749, 15.723], [2.49, 0.821, 20.12], [7.529, 5.975, 13.063], [9.256, 10.102, 19.274], [10.352, 3.97, 19.346], [9.02, 0.854, 23.686], [2.63, 9.488, 17.993], [1.471, 7.88, 17.954], [10.32, 6.099, 23.318], [10.222, 9.04, 17.723], [2.407, 4.351, 22.216], [5.072, 9.598, 23.313], [6.537, 2.602, 21.927], [1.292, 9.6, 21.931], [5.058, 2.879, 19.67], [5.062, 0.497, 19.003], [6.218, 4.347, 23.745], [8.906, 3.328, 17.097], [9.066, 2.605, 21.733], [5.069, 6.098, 23.321], [2.404, 0.852, 22.214], [3.817, 2.608, 21.735], [9.328, 5.816, 19.707], [7.659, 7.849, 22.215], [1.553, 2.692, 19.287], [1.288, 6.099, 21.924], [5.478, 9.874, 16.426], [3.53, 4.161, 16.052], [8.011, 7.583, 20.081], [8.706, 2.671, 19.16], [9.024, 4.357, 23.691], [3.82, 9.597, 21.729], [1.287, 2.6, 21.924], [7.852, 0.842, 20.047], [5.044, 7.794, 19.336], [2.449, 4.423, 20.127], [8.704, 0.887, 17.642], [5.75, 8.531, 15.083], [5.169, 4.838, 19.347], [10.319, 9.599, 23.32], [3.682, 6.088, 19.687], [0.969, 7.848, 23.741], [0.963, 0.852, 23.743], [5.069, 2.6, 23.32], [1.453, 2.735, 17.119], [0.967, 4.348, 23.741], [7.885, 4.298, 20.121], [3.776, 7.85, 23.684], [3.712, 9.662, 19.651], [10.318, 2.6, 23.318], [6.817, 7.474, 18.47], [3.515, 2.666, 18.59], [6.616, 0.588, 17.66], [6.543, 9.598, 21.922], [9.066, 6.102, 21.733], [1.05, 1.803, 12.768], [1.143, 7.166, 10.996], [9.757, 8.766, 15.686], [4.165, 8.734, 11.605], [0.353, 6.876, 19.188], [5.024, 9.688, 13.591], [5.218, 4.805, 12.377], [1.648, 3.652, 14.493], [6.908, 1.591, 15.855], [9.463, 5.152, 16.421], [9.695, 10.248, 11.974], [3.252, 0.996, 16.827], [4.19, 6.013, 16.361], [9.307, 6.676, 15.009], [5.995, 6.952, 16.513], [4.134, 1.594, 14.672], [1.0, 5.257, 16.482], [5.69, 3.235, 14.36]]}, "structure_after_r2SCAN": {"cell_angstrom": [10.5, 10.5, 29.0], "elements": "Si Si O O Si O O Si O Si Si Si O O O O Si Si O O O O Si O O O O O Si O Si O O O O O Si O Si O Si O O O O O O O O O Si O Si Si Si Si O Si O O O O O Si Si O O O O O O Si O O O O O O Hf O O O O O Hf O O Hf O Hf O O Hf O O O Hf Hf O Hf Hf O O Hf O O O O Hf Hf O Hf Hf Hf O O O O Hf O O O O O O O Hf O Hf Hf O O Hf O O O O Hf Hf Hf O Hf O O O Sr In In O O O O O In Sr Sr In O O O O Sr", "tags": "100111101110010111010010101001011010100111000111111010001110000100111010112212212112222221111121121222211212222121211112221111112122212121211122111111111111111111", "positions_angstrom": [[2.269, 3.97, 15.898], [10.06, 7.42, 6.354], [2.42, 7.739, 7.492], [3.406, 7.952, 9.791], [0.707, 3.344, 13.36], [0.725, 3.532, 9.505], [2.562, 8.19, 12.677], [6.4, 3.985, 6.9], [5.26, 9.885, 10.244], [3.917, 4.467, 11.508], [7.82, 2.192, 11.49], [7.18, 6.887, 6.047], [9.618, 8.591, 7.405], [2.045, 1.226, 10.398], [2.889, 2.609, 8.416], [0.721, 9.496, 10.071], [10.153, 3.693, 10.669], [7.537, 4.556, 9.7], [6.654, 5.325, 5.957], [5.819, 7.383, 12.376], [2.307, 5.9, 5.696], [6.117, 7.909, 5.317], [2.744, 8.226, 14.264], [0.992, 3.598, 6.89], [4.361, 4.284, 9.952], [8.722, 7.001, 5.488], [9.753, 7.592, 12.215], [6.251, 1.048, 8.464], [8.091, 9.01, 7.77], [4.143, 7.461, 14.705], [3.432, 8.661, 8.342], [3.493, 2.95, 11.971], [9.921, 3.254, 14.337], [0.709, 1.144, 8.337], [9.103, 4.788, 10.105], [4.889, 4.062, 7.469], [6.412, 5.962, 11.945], [2.571, 5.163, 8.171], [4.986, 8.916, 5.942], [0.333, 4.256, 12.041], [1.546, 0.116, 9.3], [9.844, -0.009, 14.446], [0.806, 8.001, 5.449], [0.138, 6.085, 7.114], [6.625, 2.439, 6.319], [7.708, 2.249, 13.057], [7.402, 0.719, 10.962], [8.041, 8.288, 14.049], [2.876, 5.59, 11.728], [6.764, 5.836, 10.353], [4.068, 0.178, 13.733], [2.778, 10.134, 8.335], [8.822, 6.976, 13.346], [1.266, 2.675, 8.225], [3.678, 4.028, 8.536], [6.469, 0.862, 6.839], [1.54, 7.793, 15.254], [2.531, 1.67, 11.828], [7.04, 3.271, 10.566], [7.447, 4.266, 8.099], [7.717, 10.283, 6.783], [4.834, 8.659, 7.548], [3.55, 8.438, 5.255], [6.579, 0.032, 9.721], [1.484, 5.181, 6.945], [7.299, 7.582, 7.533], [3.018, 9.806, 14.652], [7.78, 9.477, 9.275], [9.41, 2.287, 11.012], [5.354, 0.035, 5.914], [3.349, 0.373, 12.304], [2.321, 7.546, 5.877], [8.832, 5.882, 17.544], [7.048, 2.19, 18.259], [4.301, 4.05, 23.33], [6.746, 7.545, 23.378], [7.996, 8.992, 17.72], [7.066, 5.793, 21.566], [8.183, 0.545, 21.846], [3.407, 6.207, 17.542], [4.345, 5.79, 21.37], [10.887, 1.032, 18.987], [3.09, 7.543, 19.809], [9.6, 9.292, 21.369], [8.184, 4.044, 21.852], [9.554, 7.545, 23.327], [4.3, 0.546, 23.321], [2.934, 7.542, 21.848], [6.741, 0.54, 23.371], [9.06, 1.619, 15.369], [2.947, 0.501, 19.73], [7.753, 5.801, 12.892], [9.761, 9.843, 18.862], [10.84, 3.728, 19.034], [9.548, 0.547, 23.322], [2.998, 9.013, 17.621], [1.784, 7.434, 17.433], [10.848, 5.792, 22.955], [10.639, 8.8, 17.298], [2.935, 4.044, 21.852], [5.599, 9.29, 22.95], [7.065, 2.295, 21.564], [1.82, 9.293, 21.568], [5.49, 2.668, 19.35], [5.446, 0.106, 18.606], [6.745, 4.04, 23.382], [9.275, 3.099, 16.838], [9.593, 2.298, 21.37], [5.597, 5.791, 22.958], [2.931, 0.545, 21.85], [4.344, 2.301, 21.371], [9.808, 5.544, 19.34], [8.186, 7.542, 21.852], [2.018, 2.461, 18.97], [1.816, 5.792, 21.561], [5.896, 9.653, 16.025], [3.906, 4.124, 15.738], [8.437, 7.272, 19.716], [9.159, 2.399, 18.812], [9.552, 4.05, 23.328], [4.348, 9.29, 21.365], [1.814, 2.293, 21.56], [8.349, 0.515, 19.662], [5.516, 7.494, 18.896], [2.99, 4.135, 19.774], [9.116, 0.63, 17.205], [6.103, 8.378, 14.622], [5.685, 4.58, 18.917], [10.847, 9.292, 22.957], [4.212, 5.839, 19.335], [1.496, 7.54, 23.378], [1.49, 0.545, 23.379], [5.596, 2.293, 22.957], [1.884, 2.678, 16.822], [1.495, 4.041, 23.378], [8.369, 4.025, 19.766], [4.304, 7.544, 23.32], [4.097, 9.296, 19.276], [10.846, 2.293, 22.955], [7.319, 7.204, 18.074], [3.985, 2.381, 18.234], [7.01, 0.29, 17.36], [7.07, 9.291, 21.558], [9.594, 5.795, 21.369], [1.197, 1.896, 12.763], [1.285, 7.048, 10.797], [10.019, 8.67, 15.344], [4.333, 8.601, 11.509], [0.735, 6.796, 18.922], [5.276, 9.696, 13.305], [5.36, 4.753, 12.349], [1.882, 3.878, 14.302], [7.162, 1.462, 15.645], [9.834, 4.882, 15.992], [9.658, 10.034, 11.839], [3.53, 0.663, 16.651], [4.671, 5.941, 16.032], [9.636, 6.507, 14.69], [6.496, 6.786, 16.029], [4.323, 1.492, 14.537], [1.357, 5.251, 16.41], [5.89, 3.114, 14.329]]}, "run_times": ["melt and quench of 2 cells with the learned potential PET-MAD, 64 runs (162 atoms): 3,182 to 5,678 s each on 4 vCPUs (AMD EPYC, Intel Xeon).", "r²SCAN relaxation, 128 runs (162 atoms): 132 to 921 s each on 16 vCPUs (AMD EPYC, Intel Xeon).", "HSE06 single point, 4 runs (162 atoms): 503 to 770 s each on 16 vCPUs (AMD EPYC)."]}